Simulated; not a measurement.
{"formula": "V4O3F9", "space_group": "P1", "property": "electronic permittivity and Born charges", "method": {"name": "HSE06 perturbation theory, with the ions held, on the structure from r²SCAN+U (U = 1 eV on V), in its magnetic order", "program": "dft", "known_error": "In our tests of HSE06 on 15 magnetic insulators, beside four in which it gave no value or didn't finish, the electronic permittivity was typically 6% from the measured one, and no crystal's mean error was much over 10%, except in two compounds of Eu, whose values were 20 and 51% too high."}, "notes": ["The indices and the reflectance, at normal incidence, hold well below the gap and above the vibrations, and the polarisability is by Clausius and Mossotti's relation. A single permittivity is a mean over directions, and the single index and the reflectance follow from the mean electronic permittivity. The principal indices are listed lowest first, and the birefringence is their spread.", "Tensors have x along a and y in the plane of a and b, and a Born tensor is that of the atom at its site's listed position, with a row for each direction of the field. An element's sites are numbered in the structure's order.", "The structure's stability wasn't tested in HSE06.", "The remaining notes are on the crystal's structure and ground state.", "In our tests on five chlorides and bromides, the gap in r²SCAN with a U was up to 1.5 eV too narrow. We have tested no fluoride, whose gap may be several eV too narrow.", "r²SCAN+U can choose the wrong magnetic order, or give one to a crystal that really has none."], "caution": "Some of these results are doubtful; see the notes after them.", "structure": {"cell": {"a": 5.168, "b": 5.282, "c": 8.854, "alpha": 74.16, "beta": 90.03, "gamma": 61.13}, "sites": [["V", "1a", 0, 0, 0], ["V", "1a", 0.2292, 0.4534, 0.748], ["V", "1a", 0.4824, 0.9823, 0.5044], ["V", "1a", 0.7366, 0.5056, 0.2629], ["O", "1a", 0.1441, 0.2164, 0.9248], ["O", "1a", 0.2711, 0.2501, 0.6298], ["O", "1a", 0.6928, 0.7151, 0.3772], ["F", "1a", 0.1657, 0.2303, 0.3263], ["F", "1a", 0.1883, 0.7216, 0.8801], ["F", "1a", 0.2972, 0.7485, 0.5872], ["F", "1a", 0.3136, 0.7106, 0.1774], ["F", "1a", 0.6481, 0.2365, 0.8367], ["F", "1a", 0.6731, 0.2127, 0.4256], ["F", "1a", 0.7763, 0.2222, 0.1374], ["F", "1a", 0.801, 0.7342, 0.6811], ["F", "1a", 0.8101, 0.7375, 0.079]], "relaxed_in": "r²SCAN+U (U = 1 eV on V)", "starting_structure": "a calculated one from the Materials Project"}, "values": {"electronic_permittivity": 3.17, "refractive_index": 1.78, "principal_refractive_indices": [1.629, 1.75, 1.948], "birefringence": 0.319, "reflectance_below_the_gap": 0.079, "electronic_polarisability_Å3_per_formula_unit": 20.2, "electronic_permittivity_tensor": [[2.85, 0.08, -0.2], [0.08, 3.4, 0.46], [-0.2, 0.46, 3.26]], "born_charges_e": [{"site": "V1", "mean": 4.42, "tensor": [[4.5, 0.37, 0.38], [-0.08, 4.19, 0.68], [-1.07, -0.4, 4.58]]}, {"site": "V2", "mean": 4.19, "tensor": [[4.25, 0.11, -0.3], [0.37, 4.38, 0.25], [0.21, 0.05, 3.93]]}, {"site": "V3", "mean": 3.53, "tensor": [[3.9, 0.34, 0.36], [0.5, 3.33, -1.22], [-0.09, -0.43, 3.36]]}, {"site": "V4", "mean": 4.16, "tensor": [[3.76, -0.1, -0.66], [0.15, 4.31, 0.25], [0.59, 0.26, 4.42]]}, {"site": "O1", "mean": -1.58, "tensor": [[-2.09, -0.86, 0.89], [-0.55, -0.98, 0.28], [1.33, 0.81, -1.67]]}, {"site": "O2", "mean": -1.29, "tensor": [[-0.77, -0.05, 0.02], [-0.19, -1.7, -0.8], [-0.14, -0.79, -1.4]]}, {"site": "O3", "mean": -1.29, "tensor": [[-0.71, -0.01, 0.03], [-0.18, -1.78, -0.82], [-0.2, -0.87, -1.4]]}, {"site": "F1", "mean": -1.26, "tensor": [[-1.43, 0.6, -0.68], [0.9, -1.23, 0.77], [-0.6, 0.4, -1.14]]}, {"site": "F2", "mean": -1.49, "tensor": [[-0.67, -0.36, -0.22], [-0.15, -2.57, -1.3], [-0.06, -0.96, -1.24]]}, {"site": "F3", "mean": -1.33, "tensor": [[-1.74, -0.77, 0.82], [-0.99, -1.18, 0.83], [0.68, 0.49, -1.06]]}, {"site": "F4", "mean": -1.26, "tensor": [[-1.39, 0.49, -0.66], [0.36, -0.75, 0.35], [-1.17, 0.78, -1.65]]}, {"site": "F5", "mean": -1.27, "tensor": [[-2.04, 0.75, -1.15], [0.25, -0.63, 0.17], [-0.87, 0.45, -1.14]]}, {"site": "F6", "mean": -1.32, "tensor": [[-1.71, -0.73, 0.82], [-0.97, -1.15, 0.82], [0.68, 0.48, -1.09]]}, {"site": "F7", "mean": -1.52, "tensor": [[-0.72, 0.26, 0.24], [0.02, -2.2, -1.17], [0.09, -1.41, -1.65]]}, {"site": "F8", "mean": -1.26, "tensor": [[-1.45, 0.62, -0.74], [0.89, -1.25, 0.8], [-0.59, 0.42, -1.08]]}, {"site": "F9", "mean": -1.42, "tensor": [[-1.69, -0.65, 0.84], [-0.32, -0.78, 0.11], [1.2, 0.71, -1.77]]}]}, "ground_state": {"method": "r²SCAN+U", "program": "dft", "energy_above_hull_meV_per_atom": 1, "magnetic_order": "ferromagnetic", "kind_of_order_is_decided_in_this_method": false}, "notes_on_the_results": {"notes": ["Where the gap without exact exchange is narrow or closed, as it is here, HSE06's electronic permittivity can be far off.", "The remaining notes are on the crystal's structure and ground state.", "The magnetic order is undecided, since the lowest states are too close to rank with confidence."]}, "run_times": {"this_property": ["HSE06 single point (16 atoms, 48 k-points, spin-polarised): 20 min on 16 vCPUs (Intel Xeon).", "HSE06 DFPT permittivity and Born charges with their ground state (16 atoms, 48 k-points, further k-points of its own for the field's response, spin-polarised): 14 min on 32 vCPUs (Intel Xeon).", "Together these used 13 vCPU-hours."]}}